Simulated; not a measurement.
{"formula": "Pd5Ag2Sb", "space_group": "I4/mmm", "property": "relaxed structure and formation energy", "method": {"name": "r²SCAN", "program": "dft", "known_error": "On alloys and other crystals with few anions or none in our tests, it missed measured formation enthalpies by 0.05 eV per atom and volumes by 1.5% on average. Its competing phases and elements may have used any of our builds. Put on one zero, their energies agreed within 0.13 meV per atom in nine of ten, but about one magnetic run in fifty ended in another state."}, "notes": ["A learned potential took the relaxation's first steps, and DFT finished it. No distortion of lower symmetry was looked for, except any that an order of spins or orbitals brings, so the crystal may be unstable against one.", "The values with spin–orbit coupling rest on a further run, with no atom moved. All the others leave it out.", "The hull is built from a list of measured and predicted phases of these elements, in the same method. Most of those were relaxed by a learned potential and then loosely by DFT, which in a few left the potential's cell as it was.", "In our tests the cohesive energies of 22 transition metals missed by 0.4 eV per atom on average, and a compound carries its elements' errors in proportion.", "The states at the Fermi level are averaged over about 0.1 eV.", "A label such as Pd1 counts that element's sites, in the structure's order.", "The formation energy is relative to fcc Pd (ferromagnetic in r²SCAN, unlike the real metal; the moments lower that metal by about 10 meV per Pd atom), fcc Ag and rhombohedral Sb.", "Our list of phases has no other structure of this formula, so none was compared."], "structure": {"cell": {"a": 4.12, "c": 15.175}, "sites": [["Pd", "2a", 0, 0, 0], ["Pd", "8g", 0, 0.5, 0.1223], ["Ag", "4e", 0, 0, 0.2493], ["Sb", "2b", 0, 0, 0.5]], "relaxed_in": "r²SCAN", "before_relaxation": {"source": "a calculated one from the Alexandria database", "space_group": "I4/mmm", "cell": {"a": 4.15, "c": 15.398}, "sites": [["Pd", "2a", 0, 0, 0], ["Pd", "8g", 0, 0.5, 0.1216], ["Ag", "4e", 0, 0, 0.249], ["Sb", "2b", 0, 0, 0.5]]}}, "values": {"formation_energy_eV_per_atom": -0.25, "energy_above_hull_meV_per_atom": 5, "cohesive_energy_eV_per_atom": 3.85, "band_gap_eV": 0.0, "states_at_fermi_level_per_eV_per_atom": 0.42, "unenhanced_sommerfeld_coefficient_mJ_per_K2_per_mol_of_atoms": 1.0, "density_g_per_cm3": 11.21, "volume_Å3_per_atom": 16.1, "magnetic_order": "none", "formation_energy_with_spin_orbit_eV_per_atom": -0.245, "band_gap_with_spin_orbit_eV": 0.0, "states_at_fermi_level_with_spin_orbit_per_eV_per_atom": 0.43, "dimensions_of_bonding": 3, "is_polar": false, "nearest_neighbours_Å": {"Pd–Pd": 2.77, "Pd–Sb": 2.77, "Pd–Ag": 2.82}, "neighbours": {"Pd1": "8 Pd at 2.77 Å and 4 Sb at 2.91 Å [cuboctahedron]", "Pd2": "6 Pd (2 at 2.77 and 4 at 2.91 Å), 2 Sb at 2.77 Å and 4 Ag (2 at 2.82 and 2 at 2.84 Å) [cuboctahedron]", "Ag": "8 Pd (4 at 2.82 and 4 at 2.84 Å) and 4 Ag at 2.91 Å [cuboctahedron]", "Sb": "12 Pd (8 at 2.77 and 4 at 2.91 Å) [cuboctahedron]"}, "shortest_distances_of_other_pairs_Å": {"Ag–Sb": 3.8}, "lowest_mixture_of_other_formulas": [{"formula": "Pd6Ag5Sb", "space_group": "Immm", "share_of_atoms": 0.6, "formation_energy_eV_per_atom": -0.196, "structure_is_from": "Alexandria"}, {"formula": "Pd5Sb", "space_group": "C2/m", "share_of_atoms": 0.31, "formation_energy_eV_per_atom": -0.315, "structure_is_by_analogy": true}, {"formula": "Pd20Sb7", "space_group": "R-3", "share_of_atoms": 0.09, "formation_energy_eV_per_atom": -0.439, "structure_is_from": "the Materials Project"}], "energy_above_that_mixture_meV_per_atom": 5}, "notes_on_the_results": {"notes": ["The relaxed crystal is itself among the listed phases, one from Alexandria.", "No lower state came from starting with parallel spins."]}, "run_times": {"relaxation_and_ground_state": ["The learned potential PET-MAD, first guess at the structure, which DFT may not use (8 atoms): 13 s on 4 vCPUs (AMD EPYC).", "r²SCAN single point, 5 runs (8 atoms): from 7 s (243 k-points, light settings) to 15 s (800 k-points) on 4 vCPUs (AMD EPYC), summing to 48 s.", "r²SCAN relaxation (8 atoms, 400 k-points, 6 steps): 18 s on 4 vCPUs (AMD EPYC).", "r²SCAN single point with band energies (8 atoms, 400 k-points, bands at 172 k-points): 24 s on 4 vCPUs (AMD EPYC).", "r²SCAN single point with density of states (8 atoms, 147 k-points, 1,176-point k-mesh for the density of states): 16 s on 4 vCPUs (AMD EPYC).", "r²SCAN+SOC single point with density of states (8 atoms, 147 k-points, 1,176-point k-mesh for the density of states): 25 s on 16 vCPUs (Intel Xeon).", "Together these used 15 vCPU-minutes."]}}